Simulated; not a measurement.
{"formula": "BaCu3Ga", "space_group": "Imma", "property": "relaxed structure and formation energy", "method": {"name": "r²SCAN", "program": "dft", "known_error": "On alloys and other crystals with few anions or none in our tests, it missed measured formation enthalpies by 0.05 eV per atom and volumes by 1.5% on average. Its competing phases and elements may have used any of our builds. Put on one zero, their energies agreed within 0.13 meV per atom in nine of ten, but about one magnetic run in fifty ended in another state."}, "notes": ["A learned potential took the relaxation's first steps, and DFT finished it. No distortion of lower symmetry was looked for, except any that an order of spins or orbitals brings, so the crystal may be unstable against one.", "The hull is built from a list of measured and predicted phases of these elements, in the same method. Most of those were relaxed by a learned potential and then loosely by DFT, which in a few left the potential's cell as it was.", "In our tests the cohesive energies of 22 transition metals missed by 0.4 eV per atom on average, and a compound carries its elements' errors in proportion.", "The states at the Fermi level are averaged over about 0.1 eV.", "A label such as Cu1 counts that element's sites, in the structure's order.", "The formation energy is relative to bcc Ba, fcc Cu and α-Ga.", "Our list of phases has no other structure of this formula, so none was compared."], "values": {"formation_energy_eV_per_atom": -0.138, "energy_above_hull_meV_per_atom": 67, "cohesive_energy_eV_per_atom": 3.45, "band_gap_eV": 0.0, "states_at_fermi_level_per_eV_per_atom": 0.38, "unenhanced_sommerfeld_coefficient_mJ_per_K2_per_mol_of_atoms": 0.9, "density_g_per_cm3": 6.55, "volume_Å3_per_atom": 20.16, "magnetic_order": "none", "dimensions_of_bonding": 3, "is_polar": false, "nearest_neighbours_Å": {"Cu–Cu": 2.43, "Cu–Ga": 2.45, "Ba–Cu": 3.27}, "neighbours": {"Ba": "12 Cu (11 at 3.27 to 3.61 and 1 at 4.09 Å), 6 Ga (4 at 3.73 and 2 at 3.92 Å) and 2 Ba at 3.83 Å", "Cu1": "4 Cu at 2.43 Å, 2 Ga at 2.45 Å and 4 Ba (2 at 3.27, 1 at 3.61 and 1 at 4.09 Å) [2 more Cu at 3.53 Å]", "Cu2": "4 Cu (2 at 2.43 and 2 at 2.87 Å), 2 Ga at 2.47 Å and 4 Ba (2 at 3.40 and 2 at 3.46 Å) [1 more Cu at 3.36 Å]", "Ga": "6 Cu (2 at 2.45 and 4 at 2.47 Å) and 6 Ba (4 at 3.73 and 2 at 3.92 Å)"}, "lowest_mixture_of_other_formulas": [{"formula": "BaCuGa", "space_group": "P2_13", "share_of_atoms": 0.6, "formation_energy_eV_per_atom": -0.341, "structure_is_from": "Alexandria"}, {"formula": "Cu", "share_of_atoms": 0.4}], "energy_above_that_mixture_meV_per_atom": 67}, "structure": {"cell": {"a": 5.741, "b": 9.126, "c": 7.696}, "sites": [["Ba", "4e", 0, 0.25, 0.4143], ["Cu", "4e", 0, 0.25, 0.8829], ["Cu", "8g", 0.25, 0.5659, 0.25], ["Ga", "4a", 0, 0, 0]], "relaxed_in": "r²SCAN", "before_relaxation": {"source": "a calculated one from the Alexandria database", "space_group": "Imma", "cell": {"a": 5.715, "b": 9.251, "c": 7.899}, "sites": [["Ba", "4e", 0, 0.25, 0.4222], ["Cu", "4e", 0, 0.25, 0.872], ["Cu", "8g", 0.25, 0.5576, 0.25], ["Ga", "4a", 0, 0, 0]]}}, "notes_on_the_results": {"notes": ["No lower state came from starting with parallel spins."]}, "run_times": {"relaxation_and_ground_state": ["The learned potential PET-MAD, first guess at the structure, which DFT may not use (10 atoms): 16 s on 4 vCPUs (AMD EPYC).", "r²SCAN single point, 5 runs (10 atoms): from 10 s (144 k-points, light settings) to 26 s (500 k-points) on 4 vCPUs, summing to 97 s.", "r²SCAN relaxation, 2 runs (10 atoms): 10 s (240 k-points, 4 steps) and 13 s (192 k-points, 6 steps) on 16 vCPUs (AMD EPYC).", "r²SCAN single point with band energies (10 atoms, 256 k-points, bands at 188 k-points): 15 s on 16 vCPUs (Intel Xeon).", "Together these used 18 vCPU-minutes."]}}